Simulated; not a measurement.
{"formula": "Sr3In2Ga2", "space_group": "C2/m", "property": "plasma frequency and Fermi velocity", "method": {"name": "r²SCAN", "program": "The DFT code and BoltzTraP2 26.3.1", "known_error": "In our tests on 28 metals, its plasma frequencies missed the measured ones by 13% in the median and were mostly too high, most of all in the magnets Fe and FeSn, at 1.7 and 2.6 times the measured."}, "notes": ["BoltzTraP2 interpolated the bands from 256 irreducible k-points. The sums over the Fermi surface are at 300 K, without spin–orbit coupling. The plasma frequency is Drude's, unscreened. All electrons are taken to have one mean free path λ, which isn't calculated. Correlations that make electrons heavier are left out."], "structure": {"cell": {"a": 12.406, "b": 4.335, "c": 8.949, "beta": 115.31}, "sites": [["Sr", "2a", 0, 0, 0], ["Sr", "4i", 0.1939, 0, 0.6525], ["In", "4i", 0.4782, 0, 0.6651], ["Ga", "4i", 0.3003, 0, 0.0627]], "relaxed_in": "r²SCAN", "starting_structure": "a calculated one from the Alexandria database"}, "values": {"plasma_frequency_eV": 2.83, "rms_fermi_velocity_1e5_m_per_s": 5.12, "resistivity_times_mean_free_path_1e-16_ohm_m2": 33.2, "lowest_plasma_frequency_eV": 1.32, "highest_plasma_frequency_eV": 4.33, "resistivity_times_mean_free_path_along_best_axis_1e-16_ohm_m2": 15.2, "resistivity_times_mean_free_path_along_worst_axis_1e-16_ohm_m2": 123}, "ground_state": {"method": "r²SCAN", "program": "dft", "energy_above_hull_meV_per_atom": 18, "magnetic_order": "none"}, "notes_on_the_results": {"notes": ["The plasma frequency is 4.33 eV along b, 1.88 at 11° from c and 1.32 at 11° from the normal to the bc plane, with a root mean square of 2.83. On their own k-mesh, these sums have 0.36 states per eV and atom at the Fermi level.", "The resistivity times λ is 15.2 × 10⁻¹⁶ Ω m² along b, 59.7 at 8° from c and 123 at 8° from the normal to the bc plane, with a harmonic mean of 33.2."]}, "run_times": {"this_property": ["r²SCAN single point with band energies, 3 runs (7 atoms, 240 k-points): from 13 s (bands at 119 k-points) to 15 s (bands at 256 k-points) on 16 vCPUs (AMD EPYC), summing to 42 s.", "BoltzTraP2, band interpolation and Boltzmann transport, 2 runs (7 atoms, 5 bands): 2 s (119 irreducible k-points) and 3 s (256 irreducible k-points) on 4 vCPUs (AMD EPYC).", "Together these used 12 vCPU-minutes."]}}